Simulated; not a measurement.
{"formula": "CdCl2", "space_group": "R-3m", "property": "the electronic and static permittivities, Born charges and optical vibrations at Γ", "method": {"name": "the dielectric response, starting from the crystal as relaxed in PBEsol", "program": "our DFT code", "run_in": "PBEsol", "as_run": ["Our DFT code calculated the response to a field and the vibrations at Γ by perturbation theory in PBEsol, for the relaxed crystal."], "by_quantity": ["birefringence: PBEsol, of the electrons alone, at long wavelengths; in size", "refractive index: PBEsol, of the electrons alone, at long wavelengths"], "in_general": "Perturbation theory gives the electronic permittivity and, except in most magnets, the Born charges. Where it can't take the ground state's functional, another stands in. Harmonic vibrations give the ions' part. Against measurements, r²SCAN's electronic permittivity was typically 5% off (HSE06's 2%), at worst 31% high or 66% low, and the top frequency 3%. Across 120 crystals, r²SCAN's static permittivity was typically 4% off below 20, and 21% above. Our DFT code gives the electrons' response and force constants. A repeat uses VASP. Our own scripts take slopes where runs give only forces or Berry phases, impose symmetry and sum rules, find the modes, and apply Gonze and Lee's formulas."}, "notes": ["Our DFT code calculated the response to a field and the vibrations at Γ by perturbation theory in PBEsol, for the relaxed crystal."], "structure": {"cell": {"a": 3.82, "c": 18.748}, "sites": [["Cd", "3a", 0, 0, 0], ["Cl", "6c", 0, 0, 0.2573]], "relaxed_in": "PBEsol", "starting_structure": "a measured one from the Crystallography Open Database"}, "values": {"electronic_permittivity": 3.3, "static_permittivity": 6.4, "refractive_index": 1.815, "birefringence": 0.232, "lowest_optical_vibration_at_Γ_in_cm⁻¹": 125, "highest_vibration_at_Γ_without_the_longitudinal_shift_in_cm⁻¹": 217, "highest_vibration_at_Γ_with_the_longitudinal_shift_in_cm⁻¹": 231}, "notes_on_the_results": {"notes": ["Electronic permittivity ε∞, with the ions held: 3.57 in the plane of a and b and 2.75 along c, with a mean of 3.30. Well below the gap and above the vibrations, the mean gives a refractive index of 1.815, and the birefringence is 0.232, with the lower index for a field along c.", "Born charges in e, as means over directions: Cd +2.21 (principal values +1.36, +2.64 and +2.64), Cl −1.11 (principal values −1.32, −1.32 and −0.68).", "Static permittivity, with the ions free and the cell held: 7.88 in the plane of a and b and 3.35 along c, with a mean of 6.37. Of the 3.08 that the ions add to the mean, 2.87 comes from the vibration at 152 cm⁻¹ (kinetic energy 61% Cl and 39% Cd). The polar vibrations' mean frequency, weighted by what each adds and taken over inverse squares, is 154 cm⁻¹.", "Optical vibrations at Γ, without the longitudinal shift, in cm⁻¹: 125 (×2), 152* (×2), 209*, 217. Those marked * are infrared-active. The lowest one's kinetic energy is 100% Cl, and the highest one's 100% Cl. With the field that a long polar wave brings, the highest frequency in any direction is 231 cm⁻¹, and that vibration's kinetic energy is 61% Cl and 39% Cd."]}, "run_times": {"this_calculation": ["Our DFT code, PBEsol DFPT Γ-point phonons, permittivity and Born charges with their ground state (3 atoms, 108 k-points, 144-point k-mesh for the field's response in a reduced basis): 15 s on 4 vCPUs (AMD EPYC)."]}}